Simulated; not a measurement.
{"formula": "K2S", "space_group": "Fm-3m", "property": "the gap and the moments in a hybrid functional", "method": {"name": "a hybrid functional, starting from the crystal as relaxed in r²SCAN+rVV10", "program": "dft", "settings": {"hybrid": "r2SCANh"}, "run_in": "r²SCANh", "as_run": ["The DFT code calculated the crystal as relaxed in r²SCAN+rVV10, with no atom moved, in r²SCANh, which has 10% exact exchange at every range, with the rest of exchange and correlation from r²SCAN."], "in_general": "Bands and any moments are made self-consistent in the hybrid from the ground state's magnetic order, with atoms held and without spin–orbit coupling. The less a crystal screens, the more exact exchange it needs. In our tests against 125 nonmagnetic solids' measured gaps, HSE06 was mostly nearer where PBE0 gave under 5 eV, which averaged 0.5 too wide. PBE0 was nearer above. Beyond 6.5 eV both fell short. The DFT code gives the levels and the moments, and our own scripts find the band edges among them."}, "notes": ["The DFT code calculated the crystal as relaxed in r²SCAN+rVV10, with no atom moved, in r²SCANh, which has 10% exact exchange at every range, with the rest of exchange and correlation from r²SCAN."], "structure": {"cell": {"a": 7.358}, "sites": [["K", "8c", 0.25, 0.25, 0.25], ["S", "4a", 0, 0, 0]], "relaxed_in": "r²SCAN+rVV10", "starting_structure": "a measured one from the Crystallography Open Database"}, "values": {"band_gap_by_r²SCANh_in_eV": 3.36}, "notes_on_the_results": {"notes": ["Band gap (r²SCANh): 3.36 eV, indirect, from X to Γ. The least direct gap is 3.58 eV, at Γ. r²SCAN+rVV10's own gap is 2.69 eV, and its least direct gap is 2.91 eV."]}, "run_times": {"this_calculation": ["r²SCANh single point with band energies (3 atoms, 5×5×5 k-mesh, bands at 3 k-points): 15 s on 16 vCPUs (Intel Xeon)."]}}